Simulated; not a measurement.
{"formula": "Mn2B", "space_group": "I4/mcm", "property": "the formation energy and the cohesive energy", "method": {"name": "the RPA on formation and cohesion, starting from the crystal as relaxed in r²SCAN", "program": "VASP 6.6.1", "as_run": ["VASP calculated the energy by the RPA, with exact exchange, on r²SCAN's orbitals, for the structure that r²SCAN relaxed, and moved no atom."], "by_quantity": ["formation energy: RPA; from α-Mn", "cohesive energy: RPA"], "in_general": "Exact exchange plus correlation in the random-phase approximation (RPA), on r²SCAN's orbitals, for the relaxed crystal, its elements and most free atoms, without vibrations. It takes metals and magnets. In our tests it missed 41 measured formation enthalpies by 0.05 eV per atom on average, and r²SCAN by 0.07. Twelve light insulators' cohesive energies were 0.1 to 0.4 eV per atom below the measurements in Goldzak et al. (2022). VASP gives the exchange and correlation energies. In a second check, our DFT code repeats them for the crystal and most elements, but no free atom. Our own scripts combine and extrapolate runs with several cutoffs, k-meshes, boxes and frozen cores.", "caveats": ["In our two tests on magnetic alloys the RPA was no surer than r²SCAN: both came within 0.02 eV per atom of CoPt's measured formation enthalpy, and bound FePt about 0.1 too strongly.", "The error is judged from the changes with the k-mesh and from tests against a second program. The cohesive energy's error also has an allowance for the free atoms, which is largest, and partly a guess, for an open d shell. Both errors leave out the RPA's own error.", "The RPA's orbitals, r²SCAN's and not PBEsol's, were chosen here partly because they matched measured energies and volumes slightly better, in tests that may have included this crystal."]}, "notes": ["VASP calculated the energy by the RPA, with exact exchange, on r²SCAN's orbitals, for the structure that r²SCAN relaxed, and moved no atom.", "In our two tests on magnetic alloys the RPA was no surer than r²SCAN: both came within 0.02 eV per atom of CoPt's measured formation enthalpy, and bound FePt about 0.1 too strongly.", "Each code has its own such shift, which cancels in a formation energy as far as the atoms keep their elements' moments.", "The error is judged from the changes with the k-mesh and from tests against a second program. The cohesive energy's error also has an allowance for the free atoms, which is largest, and partly a guess, for an open d shell. Both errors leave out the RPA's own error. The calculations went as far as 125 k-points for Mn₂B."], "values": {"formation_energy_by_the_RPA_in_eV_per_atom": "-0.29 (from α-Mn)", "cohesive_energy_by_the_RPA_in_eV_per_atom": 3.8}, "structure": {"cell": {"a": 5.097, "c": 4.229}, "sites": [["Mn", "8h", 0.1625, 0.6625, 0], ["B", "4a", 0, 0, 0.25]], "relaxed_in": "r²SCAN", "starting_structure": "a measured one from the Crystallography Open Database"}, "notes_on_the_results": {"notes": ["Formation energy by the RPA: −0.29 ± 0.05 eV per atom, from α-Mn (space group I-43m) and α-rhombohedral B (space group R-3m), whose energies were found beforehand. That form of Mn is over our size limit for this set-up of the RPA, so its energy is taken as that of antiferromagnetic γ-Mn (space group I4/mmm), less the 64 meV per atom by which PBE puts that above it. r²SCAN makes the moments of metallic Mn too large, so the magnetic part of its energy is the RPA's on PBEsol's orbitals, which in VASP lowers the metal's energy by 0.03 eV for each Mn atom. Solid B is as r²SCAN+rVV10 relaxed it, and Mn as PBE did.", "r²SCAN itself gives a formation energy of −0.273 eV per atom, from antiferromagnetic δ-Mn (space group Im-3m, lower in r²SCAN than its usual form).", "Cohesive energy by the RPA: 3.80 ± 0.09 eV per atom, from free atoms, without zero-point motion. For comparison, it gives 2.46 for α-Mn and 5.59 for α-rhombohedral B, in eV per atom.", "r²SCAN itself gives a cohesive energy of 4.49 eV per atom.", "Mn₂B was run with spin, in the magnetic order that it was relaxed in, and r²SCAN's orbitals give it up to 2.7 μB on an atom.", "The energy of Mn₂B is lowered by an estimated 0.01 eV per atom, in step with its pure elements' when their magnetism is taken from PBEsol's orbitals, which give truer moments."], "on_the_method": {"caveats": ["Its ground state is ferrimagnetic by opposed spins, unequal in size or number, on sites that are all alike in the starting structure."], "uncertainty_of_the_calculation": {"formation energy": "0.05 eV per atom", "cohesive energy": "0.09 eV per atom"}}}, "run_times": {"this_calculation": ["Choice of k-meshes: 1 s on 4 vCPUs (AMD EPYC).", "VASP, r²SCAN ground state, 2 runs (6 atoms, spin-polarised): 38 s (16 k-points) and 48 min (18×18×18 k-mesh) on 16 vCPUs (AMD EPYC).", "VASP, RPA@r²SCAN total energy with its ground state (6 atoms, 16 k-points, 460 eV cutoff, all bands, 307 eV response cutoff, spin-polarised): 15 min on 32 vCPUs (AMD EPYC).", "VASP, RPA@r²SCAN total energy at reduced cutoffs with its ground state (6 atoms, 16 k-points, 380 eV cutoff, bands to 220 eV, 150 eV response cutoff, spin-polarised): 2.1 min on 16 vCPUs (AMD EPYC).", "VASP, RPA@r²SCAN total energy at reduced cutoffs with its ground state, 2 runs (6 atoms, 380 eV cutoff, bands to 220 eV, 150 eV response cutoff, spin-polarised): 5.7 min (54 k-points) and 46 min (5×5×5 k-mesh) on 32 vCPUs.", "Together these used 49 vCPU-hours."]}}